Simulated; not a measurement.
{"formula": "Ba6EuCl2F12", "space_group": "P-6", "property": "Bader charges", "method": {"name": "r²SCAN, with Bader's analysis of the density", "program": "our DFT code", "known_error": "In our tests on over 100 crystals, our DFT code's and VASP's mean charges of an element differed by 0.01 e in the median, and by about 0.3 e at most, in perchlorates, where our DFT code's match a calculation with all the electrons."}, "notes": ["A Bader charge is not an oxidation state: in a salt it's usually smaller, and in an alloy it also counts how the atoms share the space.", "Our own script averages the atoms' charges, and gives any maximum of the density on a bond between two like atoms of a non-metal or metalloid to those atoms.", "The remaining notes are on the crystal's structure and ground state.", "r²SCAN can make the volume of a compound of divalent Eu 5% too small.", "r²SCAN puts europium's filled 4f states too high, so the real gap may be much wider than r²SCAN's.", "r²SCAN can choose the wrong magnetic order, or give one to a crystal that really has none."], "caution": "The crystal's structure or ground state is in some doubt; see the notes after the results.", "values": {"mean_charges_e": {"Ba": 1.69, "Eu": 1.7, "Cl": -0.82, "F": -0.85}, "mean_basin_volumes_Å3": {"Ba": 23.4, "Eu": 18.7, "Cl": 31.0, "F": 14.8}}, "structure": {"cell": {"a": 10.535, "c": 4.147}, "sites": [["Ba", "3j", 0.4047, 0.1091, 0], ["Ba", "3k", 0.1113, 0.714, 0.5], ["Eu", "1a", 0, 0, 0], ["Cl", "1c", "1/3", "2/3", 0], ["Cl", "1f", "2/3", "1/3", 0.5], ["F", "3j", 0.1183, 0.2625, 0], ["F", "3j", 0.4321, 0.3706, 0], ["F", "3k", 0.0505, 0.4349, 0.5], ["F", "3k", 0.2062, 0.1106, 0.5]], "relaxed_in": "r²SCAN", "starting_structure": "a calculated one from the Materials Project"}, "ground_state": {"method": "r²SCAN", "program": "our DFT code", "energy_above_hull_meV_per_atom": 9, "magnetic_order": "ferromagnetic", "kind_of_order_is_decided_in_this_method": false}, "notes_on_the_results": {"notes": ["The remaining notes are on the crystal's structure and ground state.", "The magnetic order is undecided, since the lowest states are too close to rank with confidence."]}, "run_times": {"this_property": ["Our DFT code, r²SCAN single point with Bader charges (21 atoms, 144 k-points, spin-polarised): 2.6 min on 16 vCPUs (Intel Xeon)."]}}